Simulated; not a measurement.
{"material": "P6₃mc MoN(11-20) on P6₃/mmc Sm(0001)", "family": "joints between two conductors", "design": {"substrate": "Sm", "film": "MoN", "fit": 1}, "method": "One abrupt interface between two stoichiometric slabs in vacuum, at 0 K, with the film strained to the substrate. Each crystal was relaxed beforehand in r²SCAN+rVV10 in VASP. The learned potential PET-MAD ranked its faces and endings, and with D3 chose the arrangement, and but for a ferromagnet set the film's thinning and inner displacements and each slab's far face, which DFT holds as they are. r²SCAN+rVV10 in our DFT code (PAW, 480 eV, dipole correction) relaxed up to 6 Å on each side of the interface, and the same atoms of each slab alone, for up to three pairs of endings. The values are those of the pair with the highest work of separation less what its two cuts cost in the potential.", "check_against_measurements": {"summary": "The works were compared with published values for 30 pairs. The 6 pairs of solid elements, whose values rest on estimated surface energies, were 0.27 J/m² off (root mean square), but the 24 of a metal on a carbide, nitride or boride, mostly measured as liquid drops and then raised by 28% (the median by which the solid metals' calculated surface energies exceed their liquids' measured surface tensions), were 1.3 J/m² too high on average, and their differences hardly beat predicting none (1.15 against 1.26 J/m²). The work functions of 41 faces, nearly all of elements, were 0.31 eV off, and 0.11 eV too low on average. Works between other compounds, and the distance, are unchecked. About a fifth of the library was added after this comparison: most of its magnets, ordered alloys and semimetals, every crystal of over 24 atoms, and those with Pr, Nd or a noble gas.", "properties": {"work of separation": {"bar": "missed, with an error in a change of 1.18 J/m², against a bar of 0.45 and 1.44 for predicting no change", "least_change_taken_as_resolved": "1.45 J/m²"}, "contact potential": {"bar": "missed, with an error in a change of 0.41 eV, against a bar of 0.30 and 0.82 for predicting no change", "least_change_taken_as_resolved": "0.45 eV"}}}, "warnings": ["The 4f electrons of Sm are held in the core, as for a trivalent atom.", "Nothing tests whether the two crystals would react, or whether this interface could be grown. Other faces, endings or oxygen contents can give very different values."], "caution": "Some of these results are doubtful; see the notes after them.", "substrate": {"formula": "Sm", "space_group": "P6_3/mmc", "lattice_lengths_A": [3.631, 3.631, 11.685], "face": "(0001)", "cells_in_the_ending": 1, "outer_planes_before_relaxing": "Sm, Sm at 2.9 Å", "bare_work_function_eV": 3.36}, "film": {"formula": "MoN", "space_group": "P6_3mc", "lattice_lengths_A": [5.733, 5.733, 5.637], "face": "(11-20)", "cells_in_the_ending": 1, "outer_planes_before_relaxing": "Mo₂N₂, Mo₄N₄ at 1.5 Å, Mo₄N₄ at 3.0 Å", "bare_work_function_eV": 4.33}, "fit": "2 cells of MoN(11-20) on 9 of Sm(0001), with [1-101] along [11-20], in 102.8 Å² and 196 atoms; the film is strained by −3.4% and −5.0% in the plane and +4.4% along its normal", "values": {"work_of_separation_J_per_m2": 3.82, "shortest_distance_across_A": 2.26, "contact_potential_eV": 0.97}, "standard_errors": {"work_of_separation_J_per_m2": 0.11, "contact_potential_eV": 0.16, "shortest_distance_across_A": 0.01}, "definitions": {"work_of_separation_J_per_m2": "The energy to part the interface into two relaxed slabs, with the film still strained.", "shortest_distance_across_A": "The shortest distance between an atom of the substrate and one of the film.", "contact_potential_eV": "The film's work function less the substrate's, on the bare faces that join.", "standard_errors": "Rough allowances for tied endings, a field in a slab or charge in r²SCAN's bands. They aren't statistical, and leave out the method's own error."}, "search": ["the learned potential PET-MAD, with D3's dispersion, relaxed 30 placings of 3 pairs of endings, and has a work of separation of 3.75 J/m² for this one", "Sm ends, before relaxing and in one cell of its face, in Sm, Sm at 2.9 Å", "MoN ends, before relaxing and in one cell of its face, in Mo₂N₂, Mo₄N₄ at 1.5 Å, Mo₄N₄ at 3.0 Å", "the potential has no spin, and was given Y in place of Sm"], "other_endings": ["in the same DFT with MoN ending in Mo₄N₄, Mo₄N₄ at 1.4 Å, Mo₄N₄ at 2.9 Å, which ranks 0.09 J/m² behind: contact potential +0.67 eV and work of separation 3.67 J/m²", "in the same DFT with MoN ending in Mo₄N₄, Mo₄N₄ at 1.5 Å, Mo₄N₄ at 3.0 Å, which ranks 0.15 J/m² behind: contact potential +0.64 eV and work of separation 3.61 J/m²", "another pair of endings ties with the first, in this ranking or in the potential's alone, so its values could have come first"], "bonding": "shortest distance across 2.26 Å (N–Sm, the film's atom first); contacts within 1.17 times their covalent radii and 0.7 Å of both atoms' shortest: N–Sm 15.6 per nm² at 2.26–2.63 Å, Mo–Sm 5.8 per nm² at 2.81–2.96 Å", "structure": {"cell_A": [[10.894, 0.0, 0.0], [-5.447, 9.435, 0.0], [0.0, 0.0, 38.4]], "symbols": "Sm Sm Sm Sm Sm Sm Sm Sm Sm Sm Sm Sm Sm Sm Sm Sm Sm Sm Sm Sm Sm Sm Sm Sm Sm Sm Sm Sm Sm Sm Sm Sm Sm Sm Sm Sm Mo N N Mo Mo Mo Mo Mo N N N N Mo Mo N N N N Mo Mo Mo Mo Mo Mo N N N N Mo Mo N N N N Mo Mo Mo Mo Mo Mo N N N N Mo Mo N N N N Mo Mo Mo Mo Mo Mo N N N N Mo Mo N N N N Mo Mo Mo Mo Mo Mo N N N N Mo N N Mo Mo N N Mo Mo Mo Mo Mo N N N N Mo Mo N N N N Mo Mo Mo Mo Mo Mo N N N N Mo Mo N N N N Mo Mo Mo Mo Mo Mo N N N N Mo Mo N N N N Mo Mo Mo Mo Mo Mo N N N N Mo Mo N N N N Mo Mo Mo Mo Mo Mo N N N N Mo N N Mo", "substrate_atoms": 36, "positions_from_the_learned_potential_A": [[0.0, 2.09, 6.62], [0.01, 0.0, 9.41], [1.89, 1.12, 12.77], [5.08, 9.17, 14.99], [-1.81, 5.23, 6.62], [-1.81, 3.15, 9.41], [0.05, 4.25, 12.79], [9.03, 3.08, 15.42], [-3.63, 8.38, 6.62], [-3.63, 6.29, 9.41], [-1.74, 7.39, 12.76], [6.96, 6.07, 15.14], [3.63, 2.09, 6.62], [3.64, 0.0, 9.41], [5.35, 1.05, 12.04], [-2.32, 9.17, 16.61], [1.82, 5.23, 6.62], [1.82, 3.15, 9.41], [3.64, 4.22, 12.1], [1.44, 2.9, 16.63], [0.0, 8.38, 6.62], [0.01, 6.29, 9.41], [1.8, 7.32, 12.07], [-0.39, 6.02, 16.69], [7.26, 2.09, 6.62], [7.27, 0.0, 9.41], [8.98, 1.08, 12.33], [0.97, 9.03, 14.97], [5.45, 5.23, 6.62], [5.45, 3.15, 9.41], [7.27, 4.16, 12.28], [4.68, 2.7, 15.19], [3.63, 8.38, 6.62], [3.64, 6.29, 9.41], [5.45, 7.32, 12.14], [2.9, 5.96, 15.16], [8.08, 0.65, 31.67], [10.11, 0.25, 31.78], [6.07, 1.06, 31.78], [4.01, 7.73, 31.59], [0.57, 9.0, 30.28], [4.76, 1.82, 30.32], [-4.92, 8.92, 30.32], [-0.73, 1.74, 30.27], [1.32, 1.36, 30.26], [8.1, 2.17, 30.32], [2.63, 8.56, 30.32], [1.24, 4.67, 30.26], [1.28, 3.01, 29.17], [4.01, 7.73, 28.95], [6.0, 1.04, 28.86], [3.35, 2.64, 28.92], [-0.78, 3.38, 28.92], [10.17, 0.26, 28.86], [8.09, 0.65, 28.8], [2.65, 0.65, 28.74], [-0.83, 1.82, 27.4], [-2.03, 4.25, 27.41], [4.6, 1.77, 27.4], [0.68, 8.92, 27.4], [2.75, 8.43, 27.4], [1.3, 4.43, 27.41], [1.26, 1.6, 27.41], [7.99, 2.31, 27.4], [8.1, 0.65, 26.08], [2.65, 0.65, 26.08], [-0.82, 3.38, 25.92], [10.18, 0.29, 25.92], [6.0, 1.02, 25.91], [3.37, 2.65, 25.92], [1.28, 3.01, 25.76], [4.01, 7.73, 25.75], [0.48, 8.87, 24.42], [4.76, 1.91, 24.42], [-4.92, 8.83, 24.42], [-0.64, 1.87, 24.42], [1.41, 1.33, 24.42], [8.13, 2.07, 24.42], [2.61, 8.68, 24.42], [1.15, 4.68, 24.42], [1.29, 3.01, 23.09], [4.01, 7.73, 23.09], [5.99, 1.02, 22.93], [3.37, 2.65, 22.93], [-0.81, 3.38, 22.92], [10.18, 0.29, 22.92], [8.08, 0.65, 22.78], [2.64, 0.65, 22.77], [-0.86, 1.81, 21.42], [-2.04, 4.26, 21.46], [4.6, 1.75, 21.42], [0.69, 8.93, 21.48], [2.76, 8.41, 21.46], [1.32, 4.42, 21.42], [1.25, 1.6, 21.43], [7.97, 2.32, 21.46], [8.1, 0.64, 20.13], [2.63, 0.66, 20.08], [-0.81, 3.4, 19.95], [10.21, 0.23, 20.0], [6.02, 0.97, 19.93], [3.35, 2.67, 19.92], [1.25, 3.01, 19.73], [4.0, 7.71, 19.84], [3.25, 4.21, 18.51], [1.99, 6.62, 18.62], [-4.97, 8.85, 18.37], [-0.71, 1.8, 18.59], [1.38, 1.33, 18.38], [8.08, 2.06, 18.57], [2.58, 8.62, 18.51], [1.18, 4.7, 18.31], [4.0, 7.76, 17.19], [5.6, 1.03, 16.71], [10.01, 0.53, 16.94], [7.9, 0.69, 16.98], [5.36, 5.37, 31.67], [7.39, 4.97, 31.78], [3.35, 5.78, 31.78], [6.73, 3.02, 31.59], [3.29, 4.28, 30.28], [2.04, 6.54, 30.32], [-2.19, 4.2, 30.32], [-3.45, 6.46, 30.27], [-1.4, 6.08, 30.26], [5.38, 6.89, 30.32], [5.36, 3.85, 30.32], [-1.48, 9.38, 30.26], [-1.44, 7.73, 29.17], [6.73, 3.01, 28.95], [3.28, 5.76, 28.86], [0.62, 7.36, 28.92], [-3.51, 8.1, 28.92], [7.45, 4.98, 28.86], [5.37, 5.37, 28.8], [-0.08, 5.37, 28.74], [-3.56, 6.54, 27.4], [-4.76, 8.97, 27.41], [1.87, 6.49, 27.4], [3.4, 4.2, 27.4], [5.47, 3.71, 27.4], [-1.42, 9.14, 27.41], [-1.46, 6.31, 27.41], [5.26, 7.03, 27.4], [5.37, 5.37, 26.08], [-0.07, 5.37, 26.08], [-3.54, 8.1, 25.92], [7.46, 5.01, 25.92], [3.27, 5.74, 25.91], [0.65, 7.36, 25.92], [-1.44, 7.72, 25.76], [6.74, 3.01, 25.75], [3.21, 4.16, 24.42], [2.03, 6.63, 24.42], [-2.2, 4.12, 24.42], [-3.37, 6.59, 24.42], [-1.31, 6.05, 24.42], [5.4, 6.78, 24.42], [5.34, 3.96, 24.42], [-1.57, 9.4, 24.42], [-1.44, 7.73, 23.09], [6.74, 3.01, 23.09], [3.27, 5.74, 22.93], [0.65, 7.37, 22.93], [-3.54, 8.1, 22.92], [7.46, 5.01, 22.92], [5.36, 5.37, 22.78], [-0.07, 5.36, 22.77], [-3.55, 6.55, 21.39], [-4.76, 8.98, 21.47], [1.87, 6.49, 21.43], [3.42, 4.21, 21.49], [5.48, 3.7, 21.47], [-1.44, 9.14, 21.43], [-1.45, 6.3, 21.44], [5.26, 7.04, 21.45], [5.36, 5.36, 20.11], [-0.04, 5.38, 20.06], [-3.6, 8.14, 19.9], [7.44, 4.97, 19.99], [3.27, 5.71, 20.0], [0.59, 7.44, 19.92], [-1.54, 7.67, 19.77], [6.71, 2.98, 19.86], [0.53, 8.93, 18.19], [4.77, 1.85, 18.52], [-2.24, 4.08, 18.51], [-3.41, 6.54, 18.51], [-1.39, 5.97, 18.6], [5.38, 6.8, 18.47], [5.32, 3.89, 18.55], [-1.49, 9.38, 18.63], [6.72, 2.99, 17.17], [3.45, 4.13, 16.44], [7.54, 4.91, 16.95], [5.08, 5.34, 17.01]], "relaxed_positions_A": [[0.0, 2.09, 6.62], [0.01, 0.0, 9.41], [1.83, 1.04, 12.82], [4.94, 9.02, 14.98], [-1.81, 5.23, 6.62], [-1.81, 3.15, 9.41], [0.07, 4.18, 12.68], [9.2, 2.65, 15.52], [-3.63, 8.38, 6.62], [-3.63, 6.29, 9.41], [-1.8, 7.31, 12.63], [7.15, 6.04, 15.4], [3.63, 2.09, 6.62], [3.64, 0.0, 9.41], [5.31, 0.98, 12.09], [-2.26, 9.22, 16.53], [1.82, 5.23, 6.62], [1.82, 3.15, 9.41], [3.62, 4.07, 12.09], [1.54, 2.81, 16.7], [0.0, 8.38, 6.62], [0.01, 6.29, 9.41], [1.81, 7.23, 12.1], [-0.31, 5.85, 16.64], [7.26, 2.09, 6.62], [7.27, 0.0, 9.41], [9.0, 1.01, 12.2], [1.0, 8.9, 14.84], [5.45, 5.23, 6.62], [5.45, 3.15, 9.41], [7.24, 4.06, 12.34], [4.96, 2.68, 15.4], [3.63, 8.38, 6.62], [3.64, 6.29, 9.41], [5.45, 7.19, 12.2], [3.0, 5.88, 15.06], [8.05, 0.75, 31.82], [10.08, 0.35, 31.93], [6.04, 1.16, 31.93], [3.98, 7.83, 31.73], [0.54, 9.09, 30.43], [4.73, 1.92, 30.47], [-4.95, 9.01, 30.47], [-0.76, 1.84, 30.42], [1.29, 1.46, 30.41], [8.07, 2.27, 30.47], [2.6, 8.66, 30.46], [1.21, 4.76, 30.41], [1.25, 3.11, 29.32], [3.97, 7.82, 29.1], [5.97, 1.14, 29.0], [3.31, 2.74, 29.07], [-0.81, 3.48, 29.07], [10.14, 0.36, 29.01], [8.06, 0.75, 28.95], [2.61, 0.75, 28.89], [-0.87, 1.92, 27.55], [-2.06, 4.35, 27.56], [4.56, 1.87, 27.55], [0.65, 9.02, 27.55], [2.72, 8.52, 27.55], [1.27, 4.52, 27.56], [1.23, 1.69, 27.56], [7.95, 2.41, 27.55], [8.06, 0.75, 26.23], [2.62, 0.75, 26.23], [-0.85, 3.48, 26.07], [10.15, 0.39, 26.07], [5.96, 1.12, 26.06], [3.34, 2.74, 26.07], [1.25, 3.1, 25.91], [3.98, 7.82, 25.9], [0.45, 8.97, 24.57], [4.72, 2.0, 24.57], [-4.96, 8.93, 24.57], [-0.68, 1.97, 24.57], [1.38, 1.43, 24.57], [8.1, 2.16, 24.57], [2.58, 8.77, 24.57], [1.12, 4.78, 24.57], [1.25, 3.1, 23.23], [3.98, 7.82, 23.24], [5.96, 1.12, 23.08], [3.34, 2.74, 23.08], [-0.85, 3.47, 23.07], [10.15, 0.39, 23.07], [8.05, 0.75, 22.91], [2.61, 0.76, 22.91], [-0.87, 1.88, 21.56], [-2.08, 4.34, 21.68], [4.58, 1.87, 21.6], [0.63, 9.05, 21.66], [2.71, 8.56, 21.59], [1.29, 4.54, 21.56], [1.25, 1.69, 21.57], [7.98, 2.42, 21.6], [8.07, 0.78, 20.23], [2.61, 0.75, 20.24], [-0.82, 3.47, 20.14], [10.18, 0.29, 20.1], [5.99, 1.18, 20.22], [3.4, 2.72, 20.08], [1.26, 3.08, 19.87], [3.9, 7.81, 19.98], [3.27, 4.18, 18.66], [1.9, 6.65, 18.86], [-5.0, 8.96, 18.3], [-0.74, 1.89, 18.76], [1.4, 1.39, 18.59], [8.13, 2.3, 18.6], [2.43, 8.76, 18.66], [1.2, 4.76, 18.43], [3.82, 8.03, 17.35], [5.46, 0.7, 16.66], [9.91, 0.72, 16.98], [7.46, 0.89, 17.23], [5.33, 5.47, 31.82], [7.35, 5.07, 31.93], [3.31, 5.87, 31.93], [6.7, 3.11, 31.73], [3.26, 4.38, 30.43], [2.0, 6.64, 30.47], [-2.23, 4.3, 30.47], [-3.48, 6.56, 30.42], [-1.44, 6.17, 30.41], [5.34, 6.99, 30.47], [5.33, 3.94, 30.46], [-1.51, 9.48, 30.41], [-1.47, 7.83, 29.32], [6.7, 3.11, 29.1], [3.25, 5.86, 29.0], [0.59, 7.46, 29.07], [-3.54, 8.2, 29.07], [7.42, 5.07, 29.01], [5.33, 5.46, 28.95], [-0.11, 5.47, 28.89], [-3.59, 6.63, 27.55], [-4.79, 9.07, 27.56], [1.84, 6.58, 27.55], [3.37, 4.3, 27.55], [5.44, 3.81, 27.55], [-1.45, 9.24, 27.56], [-1.49, 6.41, 27.56], [5.23, 7.12, 27.55], [5.34, 5.46, 26.23], [-0.1, 5.47, 26.23], [-3.57, 8.19, 26.07], [7.43, 5.1, 26.07], [3.24, 5.83, 26.06], [0.62, 7.46, 26.07], [-1.47, 7.82, 25.91], [6.7, 3.11, 25.9], [3.18, 4.25, 24.57], [2.0, 6.72, 24.57], [-2.23, 4.21, 24.57], [-3.4, 6.69, 24.57], [-1.35, 6.15, 24.57], [5.37, 6.88, 24.57], [5.3, 4.05, 24.57], [-1.6, 9.49, 24.57], [-1.47, 7.82, 23.23], [6.7, 3.11, 23.24], [3.24, 5.83, 23.08], [0.62, 7.46, 23.08], [-3.57, 8.19, 23.07], [7.43, 5.1, 23.07], [5.33, 5.46, 22.89], [-0.1, 5.46, 22.89], [-3.57, 6.64, 21.52], [-4.81, 9.07, 21.64], [1.89, 6.61, 21.57], [3.38, 4.31, 21.65], [5.46, 3.82, 21.57], [-1.47, 9.26, 21.6], [-1.47, 6.37, 21.59], [5.22, 7.11, 21.55], [5.34, 5.45, 20.16], [-0.09, 5.48, 20.18], [-3.68, 8.27, 20.02], [7.49, 5.07, 20.15], [3.27, 5.75, 20.15], [0.51, 7.55, 20.09], [-1.6, 7.78, 20.02], [6.75, 3.12, 19.95], [0.38, 8.65, 18.08], [4.97, 1.79, 18.53], [-2.06, 4.31, 18.63], [-3.54, 6.67, 18.76], [-1.44, 6.29, 18.64], [5.24, 7.01, 18.58], [5.32, 3.88, 18.6], [-1.42, 9.37, 18.74], [6.86, 3.64, 17.35], [3.48, 4.19, 16.58], [8.57, 4.54, 16.58], [4.93, 5.53, 17.19]], "largest_force_eV_per_A": 0.069}, "notes_on_the_results": {"known_limit": "The crystals have begun to react or mix, which the values include, where atoms have lost at least half of their shortest bonds to their own crystal and are bonded to the other: 2 N of MoN (from Mo to Sm). Where our DFT code holds a lanthanide's 4f shell in the core, it uses pslibrary's PAW files with an added f projector. That projector was set by agreement with VASP, so a repeat in VASP isn't wholly independent. Where a line on other endings gives only their values, their warnings weren't printed. Such an ending may have a field, charge in its bands, next to no gap or rearranged atoms, as about half of those in a test of junctions did.", "warnings": ["The interface has rearranged, moving an atom of Sm in Sm by 1.5 Å and an atom of N in MoN by 1.7 Å. The work includes that, and another search could end elsewhere."]}, "run_times": ["structure search with the learned potential PET-MAD and D3 (196 atoms): 480 s on 16 vCPUs (Intel Xeon).", "r²SCAN+rVV10 relaxation of a slab in our DFT code, 6 runs (160 to 196 atoms): 315 to 1,252 s each on 16 vCPUs (AMD EPYC, Intel Xeon).", "r²SCAN+rVV10 single point of a slab in our DFT code, 3 runs (196 atoms): 271 to 286 s each on 60 vCPUs (AMD EPYC).", "r²SCAN+rVV10 relaxation of a slab in our DFT code (36 atoms): 145 s on 16 vCPUs (Intel Xeon).", "r²SCAN+rVV10 single point of a slab in our DFT code (36 atoms): 97 s on 16 vCPUs (AMD EPYC).", "r²SCAN+rVV10 single point of a slab in our DFT code, 3 runs (160 atoms): 185 to 238 s each on 16 vCPUs (AMD EPYC)."]}